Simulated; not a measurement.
{"formula": "CaCuSb", "space_group": "P6_3/mmc", "property": "point defect", "of": {"defect": "Sn on Sb's site"}, "method": {"name": "HSE06 supercell at one k-point, with the atoms held where r²SCAN left them after a search in PBEsol, and corrected for its size", "program": "VASP 6.6.1, with our DFT code for the band gap and the permittivities, and pydefect 0.10.1 for the correction", "known_error": "Only two deep acceptors' levels were checked, which were 0.06 and 0.13 eV deeper than measured; those tests had no host whose gap r²SCAN closes."}, "notes": ["Charges from +1 to −1 were calculated, in a supercell of 48 atoms whose images lie 11.3 Å apart. There, at one mean-value k-point, away from Γ, VASP relaxed six defect structures with PBEsol, and then, with r²SCAN, the best at each charge that the defect held. A relaxation stops, often at its first step in the second functional, once it is predicted to gain under 4 meV more in the first or 8 meV in the second, and that gain is counted. One that runs out of steps may have up to 50 meV left. The size correction (after Kumagai and Oba) uses a static permittivity of 18 to 24 by axis, from our DFT code's perturbation theory with r²SCAN. That functional gives this crystal next to no gap, so the permittivity is a rough one, from a coarse k-mesh that avoids the points of high symmetry, and with the response to a field in HSE06.", "A shallow level's depth isn't the hybrid's own, since the model takes its mass and permittivity from the study in r²SCAN."], "caution": "Some of these results are doubtful; see the notes after them.", "structure": {"cell": {"a": 4.432, "c": 8.241}, "sites": [["Ca", "2a", 0, 0, 0], ["Cu", "2c", "1/3", "2/3", 0.25], ["Sb", "2d", "1/3", "2/3", 0.75]], "relaxed_in": "r²SCAN", "starting_structure": "a measured one from the Crystallography Open Database"}, "values": {"host_band_gap_eV": 0.29, "stable_charges": [0, -1], "transition_levels": [{"charges": "0/-1", "above_valence_band_eV": 0.0, "below_conduction_band_eV": 0.29, "kind": "shallow acceptor"}]}, "ground_state": {"method": "r²SCAN", "program": "our DFT code", "energy_above_hull_meV_per_atom": 0, "magnetic_order": "none"}, "notes_on_the_results": {"notes": ["VASP then ran HSE06 on two of the defect's structures and on the perfect cell, with the atoms held. Those are the states that were stable in r²SCAN or might become so, and the hybrid hasn't tested any other charge. The valence-band top is the perfect cell's highest level, moved by r²SCAN's step from its k-point to the true top, and the gap of 0.3 eV is HSE06's by our DFT code. Spin–orbit coupling is left out, and may narrow that gap by up to a few tenths of an eV.", "As the Fermi level rises through the gap, the defect's charge goes from 0 to −1. (0/−1) is shallow: no deeper state of its hole was found, and a hydrogen-like model with a calculated band mass of 0.17 free-electron masses binds it by under 0.01 eV. No positive state was found to be stable in the gap.", "Counting from the valence-band top, the study from r²SCAN's energies, in the same gap, has (0/−1) shallow, under 0.01 eV from the valence-band top by a hydrogen-like model.", "At a charge of −1, it has 3 Cu at 2.55 Å and 6 Ca at 3.25 Å, where Sb had 3 Cu at 2.56 Å and 6 Ca at 3.29 Å.", "With so narrow a gap in r²SCAN the bands are far from parabolic, so the band mass is rough, and so is a shallow level's depth. Only the nearest neighbours are listed, so longer bonds may be left out.", "In r²SCAN the crystal's bands meet or nearly do, so its step to the valence-band top is rough.", "The remaining notes are on the crystal's structure and ground state.", "The ground state's bands, in r²SCAN, touch or overlap only slightly, and that functional can close a real gap.", "Spin–orbit coupling takes the ground state's density of states at the Fermi level from 0.02 to 0.06 per eV per atom."]}, "run_times": {"this_property": ["Our DFT code, r²SCAN single point (6 atoms, 75 k-points): 5 s on 4 vCPUs (AMD EPYC).", "Our DFT code, HSE06 single point with band energies (6 atoms, 144 k-points, bands at 1 k-point): 30 s on 16 vCPUs (AMD EPYC).", "Our DFT code, r²SCAN single point with band energies (6 atoms, 196 k-points, bands at 4 k-points): 7 s on 4 vCPUs (AMD EPYC).", "Our DFT code, r²SCAN DFPT permittivity and Born charges with their ground state, stopped by an error (6 atoms, 75 k-points): 64 s on 16 vCPUs (AMD EPYC).", "Our DFT code, HSE06 DFPT permittivity and Born charges with their ground state (6 atoms, 75 k-points): 12 min on 16 vCPUs (AMD EPYC).", "Our DFT code, r²SCAN DFPT Γ-point phonons with their ground state (6 atoms, 75 k-points): 8.6 min on 4 vCPUs (AMD EPYC).", "pydefect, finite-size charge corrections, 6 runs: 2 s each on 4 vCPUs, summing to 12 s.", "Its runs, timed or not, include those on the perfect crystal, and the semilocal search for the defect's structures."]}}